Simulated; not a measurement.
{"formula": "BiCdSe2Br", "space_group": "Pnma", "property": "spin–orbit splittings at the band edges", "method": {"name": "r²SCAN with spin–orbit coupling", "program": "dft", "known_error": "In our tests on 11 semiconductors with no atom heavier than tellurium, r²SCAN's split-off energies were typically 5% under the measured ones (in Carrier and Wei, arXiv:cond-mat/0403409), while its gaps are usually too narrow, and its spin splittings have had only one test against measurement (Sakano et al., arXiv:1205.3005)."}, "notes": ["The bands, and so the gap, were made self-consistent with spin–orbit coupling, with no atom moved.", "The crystal has an inversion, which with time reversal keeps every level twofold, so no band's spins are split.", "The remaining notes are on the crystal's structure and ground state.", "Without spin–orbit coupling, the gap in r²SCAN+rVV10 of a compound of Pb, Bi or Po can be far wider than the real one, as it is in PbTe and Bi₂Te₃.", "With spin–orbit coupling a gap in r²SCAN+rVV10 is usually too narrow, so it needn't be nearer the real one than the gap without."], "caution": "The crystal's structure or ground state is in some doubt; see the notes after the results.", "structure": {"cell": {"a": 10.003, "b": 4.123, "c": 13.123}, "sites": [["Bi", "4c", 0.1926, 0.25, 0.0279], ["Cd", "4c", 0.4945, 0.25, 0.7634], ["Se", "4c", 0.2511, 0.25, 0.6703], ["Se", "4c", 0.4446, 0.25, 0.3862], ["Br", "4c", 0.0743, 0.25, 0.3961]], "relaxed_in": "r²SCAN+rVV10", "starting_structure": "a measured one from the Crystallography Open Database"}, "values": {"r²SCAN_gap_without_the_coupling_eV": 1.85, "r²SCAN_gap_with_the_coupling_eV": 1.36, "valence_top_at": "Γ", "conduction_bottom_at": "Γ", "valence_spin_splitting_meV": 0, "valence_spin_splitting_coefficient_α_eV_Å": 0, "conduction_spin_splitting_meV": 0, "conduction_spin_splitting_coefficient_α_eV_Å": 0}, "ground_state": {"method": "r²SCAN+rVV10", "program": "dft", "energy_above_hull_meV_per_atom": 0, "magnetic_order": "none"}, "notes_on_the_results": {"notes": ["Without the coupling, neither edge is a threefold level that lies clear of the other bands, so no split-off energy is given.", "The remaining notes are on the crystal's structure and ground state.", "The ground state's band edges weren't searched for again with spin–orbit coupling, so its gap with that may be too wide."]}, "run_times": {"this_property": ["r²SCAN single point, 2 runs (20 atoms): 16 s (20 k-points) and 32 s (72 k-points) on 4 vCPUs (AMD EPYC).", "r²SCAN single point with band energies, 2 runs (20 atoms, 20 k-points): 11 s (bands at 17 k-points) and 19 s (bands at 57 k-points) on 16 vCPUs (AMD EPYC).", "r²SCAN+SOC single point with band energies (20 atoms, 20 k-points, with a search for the band edges over many further k-points): 31 s on 16 vCPUs (AMD EPYC).", "Together these used 19 vCPU-minutes."]}}